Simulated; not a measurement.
{"formula": "Y6RuBr10", "space_group": "P-1", "property": "orbital make-up of the electronic states", "method": {"name": "r²SCAN+rVV10, with Löwdin's projections of the states", "program": "our DFT code", "known_error": "In our tests on 61 crystals, our DFT code and VASP agreed within 0.05 eV on a centre and 1 point on a share nine times in ten, but another choice of orbitals often changes a share by 10 to 60% of itself, and typically moves a centre by 0.1 eV, or by 0.3 for an early metal's d and 0.7 for a metal's p."}, "notes": ["Our DFT code projects the states on free atoms' orbitals, made orthogonal by Löwdin's method, and our own script averages over energy, so counts and shares are approximate.", "A shell's centre is the mean energy of the middle 80% of its filled states, over all its element's atoms, and its marks are the means around their 10% and 90% points. Its count includes its share of the bonds, so a formally empty shell has one too.", "Energies are from the valence-band top, and states are counted down to −12 eV, or −17 for Y 4d and Br 4p. A shell may have gaps between its marks, so its centre is a mean and needn't be a level. Weight in a distant band can pull a mark far out, and the centre too.", "The shares of the highest filled and the lowest empty state are means over any states that are degenerate with them. Those within 0.3 eV can differ, since a flatter band nearby can outweigh that state.", "The rest of the states lies in shells that aren't named, such as most elements' outer s, or in no orbital, as between the atoms. Most metals' empty p shells aren't projected on, so their neighbours' counts and shares take in part of that weight.", "The d shell of Y is wide enough to take in part of the neighbours' states, so its weight in the filled states can be too high.", "These states are calculated without spin–orbit coupling, which would split Br 4p.", "The remaining notes are on the crystal's structure and ground state.", "r²SCAN+rVV10 can choose the wrong magnetic order, or give one to a crystal that really has none."], "caution": "The crystal's structure or ground state is in some doubt; see the notes after the results.", "values": {"filled_shells": {"Y 4d": {"electrons_per_atom": 1.8, "centre_eV": -3.21, "lower_mark_eV": -6.1, "upper_mark_eV": -0.2}, "Ru 4d": {"electrons_per_atom": 7.4, "centre_eV": -2.33, "lower_mark_eV": -2.7, "upper_mark_eV": -2.0}, "Br 4p": {"electrons_per_atom": 5.4, "centre_eV": -5.12, "lower_mark_eV": -6.2, "upper_mark_eV": -4.1}}, "shares_within_0.3_eV_of_the_valence_band_top_percent": {"Y 4d": 75, "Br 4p": 7, "the rest": 18}, "shares_within_0.3_eV_of_the_conduction_band_bottom_percent": {"Y 4d": 76, "Br 4p": 7, "the rest": 17}, "shares_of_the_highest_filled_state_percent": {"Y 4d": 76, "Br 4p": 7, "the rest": 18}, "shares_of_the_lowest_empty_state_percent": {"Y 4d": 76, "Br 4p": 6, "Ru 4d": 1, "the rest": 17}}, "structure": {"cell": {"a": 7.266, "b": 9.012, "c": 9.009, "alpha": 108.52, "beta": 97.18, "gamma": 106.27}, "sites": [["Y", "2i", 0.026, 0.6997, 0.9063], ["Y", "2i", 0.1221, 0.043, 0.7516], ["Y", "2i", 0.3772, 0.144, 0.1865], ["Ru", "1a", 0, 0, 0], ["Br", "2i", 0.0899, 0.3716, 0.8202], ["Br", "2i", 0.1977, 0.7297, 0.6376], ["Br", "2i", 0.2658, 0.0871, 0.4651], ["Br", "2i", 0.3671, 0.4677, 0.2792], ["Br", "2i", 0.4505, 0.8168, 0.0886]], "relaxed_in": "r²SCAN+rVV10", "starting_structure": "a calculated one from the Open Quantum Materials Database"}, "ground_state": {"method": "r²SCAN+rVV10", "program": "our DFT code", "energy_above_hull_meV_per_atom": 4, "magnetic_order": "antiferromagnetic"}, "notes_on_the_results": {"notes": ["The remaining notes are on the crystal's structure and ground state.", "In r²SCAN+rVV10, a gap as narrow as this crystal's is often half the real one, or less."]}, "run_times": {"this_property": ["Our DFT code, r²SCAN+rVV10 single point with density of states (34 atoms, 48 k-points, 245-point k-mesh for the density of states, spin-polarised): 6.9 min on 16 vCPUs (AMD EPYC)."]}}